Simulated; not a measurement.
{"title": "H₂O breaking the Si–Ge back bond of (*Ge)₂Si(OH)₂, with a second H₂O as the proton's relay, on Si₀.₅Ge₀.₅(100)-(2×1), with one H on each dimer atom (after 1 H₂O), at site 4", "sort": "cleavage of a back bond", "process": "chemical etching, by neutral molecules or atoms in a vacuum, with no ions, light or solvent", "equation": "(*Ge)₂Si(OH)₂ + H₂O(g) + H₂O(g) → (*Ge)Si(OH)₃ + *GeH + H₂O(g)", "notation": "A star marks an atom that is bound to the rest of the solid, a dot a dangling bond, and (g) one molecule or atom in the gas.", "surface": "Si₀.₅Ge₀.₅(100)-(2×1), with one H on each dimer atom. On the reacting Si atom, OH took the place of H. The surface had already been through (*Ge)₂(*GeH)Si(OH) + H₂O(g) → (*Ge)₂Si(OH)₂ + *GeH₂. Each earlier step gave the lowest such product that a search found, whatever its barrier.", "molecules": ["H₂O, water"], "series": [{"series": "A molecule breaks one of a surface atom's bonds (the etchant: H₂O; the surface: Si₀.₅Ge₀.₅(100)-(2×1), with one H on each dimer atom; the site: 4; the bond: to *Ge (a back bond); the atom's end groups: (OH)₂; the atom's bonds to the solid: 2; the earlier steps: 1 × H₂O)", "what_changes": "the proton's relay", "here": "H₂O"}, {"series": "A molecule breaks one of a surface atom's bonds (the etchant: H₂O; the proton's relay: H₂O; the atom's end groups: (OH)₂; the atom's bonds to the solid: 2; the earlier steps: 1 × H₂O; the kind of bond: one to the solid)", "what_changes": "the surface and its site, and where an atom has unlike bonds the one that breaks", "here": "Si₀.₅Ge₀.₅(100)-(2×1), with one H on each dimer atom; site 4; (*Ge)₂Si(OH)₂; bond to *Ge (a back bond)"}, {"series": "A molecule breaks one of a surface atom's bonds (the etchant: H₂O; the proton's relay: H₂O; the surface: Si₀.₅Ge₀.₅(100)-(2×1), with one H on each dimer atom; the site: 4; the atom's end groups at first: (OH); the kind of bond: one to the solid; the earlier steps' gas: H₂O)", "what_changes": "the number of earlier steps on that atom, and where an atom has unlike bonds the one that breaks", "here": "1, (*Ge)₂Si(OH)₂, bond to *Ge (a back bond)"}], "method": {"slab": "The slab was cut from the bulk crystal, with 7 atomic layers and an H-capped back. The lowest 2 layers and their H are held. For this record DFT relaxed all but the 32 held atoms of the slab's 84 (Ge₂₈Si₂₈H₂₆O₂), in a periodic cell of 11.07 by 11.07 Å at 90° (1.22 nm²) that is 27.5 Å high. The cell's sides and the held atoms' places were set beforehand, with our DFT code, another plane-wave PAW code.", "dft": "Plane-wave PAW DFT in VASP 6.6.1, with a cutoff of 500 eV, a 2×2 mesh of k-points shifted from Γ by 0.5 and 0.5 of a step, Gaussian smearing of 0.01 eV and a dipole correction. Each gas is one molecule in a box, at the same cutoff. The PAW datasets are VASP's Ge_GW, Ge_d, H_GW, O_GW_new and Si, whose projectors are applied in real space on slabs. Of an element's two, the one with the d shell as valence is for its atoms in the bonds that the search named, those that leave, those bound to N, O or F before the step, and a gas's. Structures were converged on r²SCAN+rVV10's own forces, to 0.03 eV/Å unless a doubt says otherwise, by our optimiser, in which a learned potential only chooses the next point. Each energy is then a single point from a fresh start, with its total moment held at a whole number. Where a closed shell on a slab had orbitals that polarise easily, or a narrow gap, a start with opposed moments was tried too, and a triplet if that won, if the gap was narrow or, in r²SCAN+rVV10, if one atom had filled and empty levels close together. A molecule with a small gap was tried at other total moments. Other methods began from r²SCAN+rVV10's moments, and on a slab kept an open shell's total. The lowest state is given, and that search can miss a lower one. The values in HSE06-D3(BJ), rev-vdW-DF2 and RPBE are such single points on r²SCAN+rVV10's structures, and not those methods' own minima or saddles. RPBE has no dispersion term, so can put a state that dispersion binds, as it does a large adsorbed molecule, far too high. Short launches in RPBE start each run, seed its spins, and print the charges of r²SCAN+rVV10's orbitals, which they then hold still. Their energies and forces, of which VASP can warn, aren't used. HSE06's exact exchange is on VASP's coarser grid (PRECFOCK = Fast), which by an estimate puts about 1% of such cases off by 0.02 to 0.05 eV, or over 10% of a small value.", "search": "Paths were searched with the potential PET-MAD (PET-MAD-S 1.6, learned from r²SCAN without spin), with D3(BJ) added. From 2 choices of reacting atoms it relaxed 179 poses with the bonds half made, tried to climb from 29 of them to saddles, and drove the bonds from 42 other starts, and found 2 paths, repeats included. 3 of the lowest paths were then tried in DFT. The record gives one that runs downhill from the gas if there is one, and otherwise the lowest, preferring those without side reactions. Each saddle has a negative curvature in DFT, and was followed down on both sides. A lower path, or another reaction altogether, may exist. Any barrier between the gas and the path's start wasn't searched for in DFT. Beside those counts, a second search from 39 new starts, with another learned potential, offered DFT two further paths. The path that is given came from it. The lowest product was also sought by a second search, from new starts. Adsorbed forms were then sought again, by 240 relaxations on PET-MAD, this time also keeping those in which a proton passes to a base. DFT relaxed none of the new forms.", "clusters": "A value “on a cluster” is the slab's in HSE06-D3(BJ), plus the named method's less HSE06-D3(BJ)'s on H18Ge3O4Si3, which is cut from each structure around the reacting atoms, with H on its 11 cut bonds. A gas is its own cluster. Those runs are PySCF's, all-electron and scalar-relativistic (X2C), with density fitting and no counterpoise correction. The functionals are in x2c-TZVPPall with added diffuse functions, and the VV10 and rVV10 terms are evaluated on densities that were converged without them. Whatever the cluster leaves out, such as most of a molecule's binding by dispersion, stays the hybrid's. As a test of the cut, the change from r²SCAN+rVV10 to HSE06-D3(BJ) in the reaction energy differs by 0.01 eV between cluster and slab, or 2% of that value. In six steps of deposition, ωB97M-V's values on a cluster lay a mean 0.07 eV (6%) from its values on the whole slab in our DFT code, mostly binding more, and 0.19 eV (25%) for one adsorption.", "zero_point_terms": "They are harmonic, from the vibrations of 17 atoms at and around the reacting bonds, with all the others held. DFT's are from central differences of 0.03 Å, which soften the turning of an X–H, so that a free H₂'s or HF's reads up to about 200i cm⁻¹. "}, "known_errors": ["Where 17 saddles from the same search were set against experiments, mostly for small molecules on silicon and metals, r²SCAN+rVV10's energy from the gas was off by 0.38 eV on average (70% of their mean size), and too low in 16. Against seven measured activation energies of eliminations from silanes, halodisilanes and germanes in the gas, r²SCAN+rVV10 with zero-point terms was off by 0.18 eV on average (8%), and missed our mark on the changes between like reactions (0.28 eV off, or about 100% of their mean size). On those molecules ωB97M-V (7%) and CCSD(T) (5%) met our marks. The highest step of one atom's removal didn't predict the measured activation energies of eight whole etches of Si and SiO₂, and missed our mark. Three of those, all by halogens or their atoms, had a stage for which no path to a stable product was found, and the other five were off by 0.8 eV on average (about 80%). These checks, and any counts of repeated searches, are from calculations in our DFT code, another code. The quickest 26 of 28 steps that were searched afresh in both codes had the same sort of outcome, though in one a search found only a part of the path. Their r²SCAN+rVV10 barriers and other energies differed by a mean 0.018 eV (under 2%), and by at most 0.05 eV but for two reaction energies (0.13 and 0.28 eV), whose searches probably found different products. The other 2 weren't compared.", "In a random 44 steps with a whole barrier, a harder search from another seed moved that by a mean 0.04 eV (3%), and lowered no highest saddle by over 0.05 eV, but in two it found only a barrier 0.3 or 0.5 eV (5 or 48%) higher. Of eight with a partial or stray path, it lowered one by 1.05 eV (75% of those barriers' mean). Of 11 with no barrier, it gave a saddle in one. ", "Energies are electronic ones, extrapolated to no smearing, with no zero-point, thermal or entropy terms and no spin–orbit coupling. They hold for this slab and coverage, and the slab's size wasn't varied for this case.", "A lower adsorbed form may still lie nearby. ", "A surface that earlier steps prepared may not be in its lowest form. "], "doubts": ["The alloy is one random arrangement, with each layer half Ge and every dimer Si–Ge, whereas Ge gathers at a real face.", "Some of these results are doubtful; see the notes after them."], "reacting_bonds": {"mechanism_searched": "The reacting Si atom gains OH, and the Ge atom from which it parts gains H. The proton goes by way of a second H₂O, which takes it and gives up one of its own.", "site_and_mechanism": "by a relay", "bonds_to_form": ["Si53–O85", "O88–H86", "Ge45–H89"], "bonds_to_break": ["O85–H86", "O88–H89", "Si53–Ge45"]}, "outcome": "Three saddles were found on the path.", "values": [{"quantity": "barrier, for a part of the step", "definition": "The energy of saddle 3 less that of the adsorbed complex. It's the path's largest rise from a minimum to a later saddle. The path itself starts 0.43 eV above the latter, and no barrier between those two was calculated.", "eV": {"r²SCAN+rVV10": 1.21, "HSE06-D3(BJ)": 1.36, "rev-vdW-DF2": 1.26, "RPBE": 1.61, "ωB97M-V on a cluster": 1.32}, "agreement": "The slab's 3 methods with dispersion span 0.15 eV, or 12% of r²SCAN+rVV10's value.", "zero_point_term_to_add_eV": {"r²SCAN+rVV10": -0.04}}, {"quantity": "saddle's energy from the gas, for a part of the step", "definition": "The energy of saddle 3 less that of the reactants apart. It's negative where the saddle lies below the gas's level.", "eV": {"r²SCAN+rVV10": 0.12, "HSE06-D3(BJ)": 0.32, "rev-vdW-DF2": 0.22, "RPBE": 1.14, "ωB97M-V on a cluster": 0.35}, "agreement": "The slab's 3 methods with dispersion agree on the sign, and span 0.20 eV, or 167% of r²SCAN+rVV10's value. RPBE, without dispersion, has the same sign as r²SCAN+rVV10.", "zero_point_term_to_add_eV": {"r²SCAN+rVV10": 0.17}}, {"quantity": "reverse barrier, for a part of the step", "definition": "The energy of saddle 3 less that of the path's end. It's the largest such rise on the way back from the path's end.", "eV": {"r²SCAN+rVV10": 1.19, "HSE06-D3(BJ)": 1.2, "rev-vdW-DF2": 1.11, "RPBE": 1.33, "ωB97M-V on a cluster": 1.39}, "agreement": "The slab's 3 methods with dispersion span 0.09 eV, or 8% of r²SCAN+rVV10's value.", "zero_point_term_to_add_eV": {"r²SCAN+rVV10": 0.09}}, {"quantity": "adsorption energy", "definition": "The energy of the adsorbed complex less that of the reactants apart. It's negative where the gas binds, before it reacts. Only places near the reacting sites were searched.", "eV": {"r²SCAN+rVV10": -1.1, "HSE06-D3(BJ)": -1.03, "rev-vdW-DF2": -1.04, "RPBE": -0.47, "ωB97M-V on a cluster": -0.97}, "agreement": "The slab's 3 methods with dispersion agree on the sign, and span 0.07 eV, or 6% of r²SCAN+rVV10's value. RPBE, without dispersion, has the same sign as r²SCAN+rVV10.", "zero_point_term_to_add_eV": {"r²SCAN+rVV10": 0.21}}, {"quantity": "reaction energy", "definition": "The energy of the products apart less that of the reactants apart. It's negative where the step releases energy. The surface after was relaxed from this path's end, and may not be in its lowest form.", "eV": {"r²SCAN+rVV10": -0.77, "HSE06-D3(BJ)": -0.61, "rev-vdW-DF2": -0.64, "RPBE": -0.24, "ωB97M-V on a cluster": -0.78}, "agreement": "The slab's 3 methods with dispersion agree on the sign, and span 0.16 eV, or 21% of r²SCAN+rVV10's value. RPBE, without dispersion, has the same sign as r²SCAN+rVV10.", "zero_point_term_to_add_eV": {"r²SCAN+rVV10": 0.01}}, {"quantity": "reaction energy before anything leaves", "definition": "The energy of the path's end less that of the reactants apart.", "eV": {"r²SCAN+rVV10": -1.07, "HSE06-D3(BJ)": -0.87, "rev-vdW-DF2": -0.88, "RPBE": -0.19, "ωB97M-V on a cluster": -1.04}, "agreement": "The slab's 3 methods with dispersion agree on the sign, and span 0.20 eV, or 19% of r²SCAN+rVV10's value. RPBE, without dispersion, has the same sign as r²SCAN+rVV10.", "zero_point_term_to_add_eV": {"r²SCAN+rVV10": 0.08}}, {"quantity": "desorption energy of what leaves", "definition": "The energy of the products apart less that of the path's end. It includes the surface's relaxation afterwards, and no barrier to it was searched for.", "eV": {"r²SCAN+rVV10": 0.3, "HSE06-D3(BJ)": 0.26, "rev-vdW-DF2": 0.25, "RPBE": -0.05, "ωB97M-V on a cluster": 0.26}, "agreement": "The slab's 3 methods with dispersion agree on the sign, and span 0.05 eV, or 17% of r²SCAN+rVV10's value. RPBE, without dispersion, has the opposite sign to r²SCAN+rVV10.", "zero_point_term_to_add_eV": {"r²SCAN+rVV10": -0.06}}], "notes": ["Where two minima follow each other on the path, the saddle between them wasn't located. They can differ in conformation or in bonding.", "A separate search over sites and conformers found no product of this equation alone that lies more than 0.05 eV below this path's.", "No rate is given, since the barrier or the vibrations that were calculated don't support one."], "states": {"about": "All of these are r²SCAN+rVV10's, unless a key names another method. An atom's number is its place in the cell, and a bonded neighbour is any atom within about 1.3 times the sum of the covalent radii, which at a saddle can be a mere contact. Energies count from the surface before the step, with any arriving gas far away. An imaginary wavenumber is from DFT's curvature along a direction that the optimiser's model gave, so its size is roughly a lower limit. Stiff vibrations are the harmonic ones above 1300 cm⁻¹, of the atoms around the reacting bonds alone. A slab's gap and edges are those of the whole thin slab at its k-points, surface states and underside included, so they aren't the material's own. Those points omit Γ, so they can overstate even the slab's gap, and serve only to compare states. Where a molecule has no bound empty level, its LUMO is a state of its box. The dipole is the whole cell's, and is positive where its positive end is on top. Bader's charges are left out where their basins were doubtful, and on a slab with covalent bonds between like atoms, where their signs can mislead. Hirshfeld's are on another scale, and are usually several times smaller. ", "in_order": [{"state": "the surface before the step", "is": "a minimum", "lengths_Å": {"Si53–Ge45": 2.38}, "stiff_vibrations_per_cm": [2084, 3647, 3803], "bonded_neighbours_Å": {"Ge45": "Si53 2.38, Si37 2.40, Si40 2.43, Ge52 2.45", "Si53": "O82 1.64, O80 1.65, Ge45 2.38, Ge46 2.39"}, "hirshfeld_charges_e": {"Ge45": -0.02, "Si53": 0.3}, "gap_eV": {"r²SCAN+rVV10": 1.66, "HSE06-D3(BJ)": 2.05}, "band_edges_from_the_vacuum_eV": {"r²SCAN+rVV10": {"highest_filled": -4.93, "lowest_empty": -3.27}, "HSE06-D3(BJ)": {"highest_filled": -5.14, "lowest_empty": -3.09}}, "dipole_e_Å": 0.06}, {"state": "the first arriving gas", "is": "a molecule of H₂O", "lengths_Å": {"O85–H86": 0.96}, "stiff_vibrations_per_cm": [1629, 3778, 3882], "bonded_neighbours_Å": {"O85": "H86 0.96, H87 0.96", "H86": "O85 0.96"}, "hirshfeld_charges_e": {"O85": -0.31, "H86": 0.15}, "homo_lumo_gap_eV": {"r²SCAN+rVV10": 7.19, "HSE06-D3(BJ)": 7.95}}, {"state": "the second arriving gas", "is": "a molecule of H₂O", "lengths_Å": {"O88–H89": 0.96}, "stiff_vibrations_per_cm": [1629, 3778, 3882], "bonded_neighbours_Å": {"O88": "H89 0.96, H90 0.96", "H89": "O88 0.96"}, "hirshfeld_charges_e": {"O88": -0.31, "H89": 0.15}, "homo_lumo_gap_eV": {"r²SCAN+rVV10": 7.19, "HSE06-D3(BJ)": 7.95}}, {"state": "the adsorbed complex", "is": "a minimum off the path, the lowest that was found with the gas whole, which may lie at another site", "energy_eV": -1.1, "lengths_Å": {"O88–H86": 3.21, "O85–H86": 0.96, "O88–H89": 0.99, "O88–H81": 1.66, "H87–O82": 1.81}, "bonded_neighbours_Å": {"H81": "O80 1.00", "O82": "H84 0.97, Si53 1.66", "O85": "H86 0.96, H87 0.98", "H86": "O85 0.96", "H87": "O85 0.98", "O88": "H90 0.96, H89 0.99", "H89": "O88 0.99"}, "hirshfeld_charges_e": {"H81": 0.1, "O82": -0.26, "O85": -0.25, "H86": 0.17, "H87": 0.12, "O88": -0.25, "H89": 0.11}, "gap_eV": {"r²SCAN+rVV10": 1.66, "HSE06-D3(BJ)": 2.06}, "dipole_e_Å": 0.17}, {"state": "the path's start", "is": "a minimum", "energy_eV": -0.66, "lengths_Å": {"Si53–O85": 3.49, "O88–H86": 1.94, "Ge45–H89": 4.95, "O85–H86": 0.97, "O88–H89": 0.96, "Si53–Ge45": 2.39}}, {"state": "saddle 1", "is": "a saddle", "energy_eV": -0.52, "lengths_Å": {"Si53–O85": 2.54, "O88–H86": 1.81, "Ge45–H89": 4.64, "O85–H86": 0.98, "O88–H89": 0.96, "Si53–Ge45": 2.4}, "angles_deg": {"H86–O85–Si53": 110, "Ge45–Si53–O85": 80, "O85–H86–O88": 158, "H89–O88–H86": 118, "O88–H89–Ge45": 82, "Si53–Ge45–H89": 69}, "bonded_neighbours_Å": {"Ge45": "Si53 2.40, Si37 2.43, Si40 2.44, Ge52 2.46", "Si53": "O80 1.66, O82 1.66, Ge45 2.40, Ge46 2.40", "O85": "H87 0.96, H86 0.98", "H86": "O85 0.98", "O88": "H89 0.96, H90 0.97", "H89": "O88 0.96"}, "hirshfeld_charges_e": {"Ge45": 0.0, "Si53": 0.31, "O85": -0.25, "H86": 0.11, "O88": -0.27, "H89": 0.15}, "gap_eV": {"r²SCAN+rVV10": 1.67, "HSE06-D3(BJ)": 2.06}, "dipole_e_Å": -0.05}, {"state": "intermediate 1", "is": "a minimum", "energy_eV": -0.57, "lengths_Å": {"Si53–O85": 2.02, "O88–H86": 1.62, "Ge45–H89": 4.45, "O85–H86": 1.01, "O88–H89": 0.97, "Si53–Ge45": 2.44}}, {"state": "intermediate 2", "is": "a minimum", "energy_eV": -0.15, "lengths_Å": {"Si53–O85": 1.75, "O88–H86": 1.3, "Ge45–H89": 3.56, "O85–H86": 1.13, "O88–H89": 0.99, "Si53–Ge45": 3.15}}, {"state": "saddle 2", "is": "a saddle", "energy_eV": -0.15, "lengths_Å": {"Si53–O85": 1.72, "O88–H86": 1.19, "Ge45–H89": 3.46, "O85–H86": 1.22, "O88–H89": 1.0, "Si53–Ge45": 3.25}, "angles_deg": {"H86–O85–Si53": 111, "Ge45–Si53–O85": 69, "O85–H86–O88": 166, "H89–O88–H86": 109, "O88–H89–Ge45": 102, "Si53–Ge45–H89": 69}, "bonded_neighbours_Å": {"Ge45": "Si37 2.42, Si40 2.47, Ge52 2.49", "Si53": "O80 1.65, O82 1.66, O85 1.72, Ge46 2.38", "O85": "H87 0.98, H86 1.22, Si53 1.72", "H86": "O88 1.19, O85 1.22", "O88": "H90 0.99, H89 1.00, H86 1.19", "H89": "O88 1.00"}, "hirshfeld_charges_e": {"Ge45": -0.1, "Si53": 0.4, "O85": -0.19, "H86": 0.13, "O88": -0.14, "H89": 0.14}, "gap_eV": {"r²SCAN+rVV10": 1.3, "HSE06-D3(BJ)": 1.64}, "dipole_e_Å": 0.31}, {"state": "intermediate 3", "is": "a minimum", "energy_eV": -0.16, "lengths_Å": {"Si53–O85": 1.69, "O88–H86": 1.07, "Ge45–H89": 3.4, "O85–H86": 1.42, "O88–H89": 1.01, "Si53–Ge45": 3.25}}, {"state": "saddle 3", "is": "a saddle", "energy_eV": 0.12, "lengths_Å": {"Si53–O85": 1.66, "O88–H86": 0.99, "Ge45–H89": 2.18, "O85–H86": 1.8, "O88–H89": 1.05, "Si53–Ge45": 3.76}, "angles_deg": {"H86–O85–Si53": 111, "Ge45–Si53–O85": 64, "O85–H86–O88": 130, "H89–O88–H86": 98, "O88–H89–Ge45": 163, "Si53–Ge45–H89": 56}, "bonded_neighbours_Å": {"Ge45": "Si37 2.40, Si40 2.46, Ge52 2.49", "Si53": "O80 1.63, O85 1.66, O82 1.69, Ge46 2.37", "O85": "H87 0.97, Si53 1.66", "H86": "O88 0.99", "O88": "H86 0.99, H90 1.03, H89 1.05", "H89": "O88 1.05"}, "hirshfeld_charges_e": {"Ge45": -0.1, "Si53": 0.4, "O85": -0.26, "H86": 0.17, "O88": -0.1, "H89": 0.1}, "gap_eV": {"r²SCAN+rVV10": 1.35, "HSE06-D3(BJ)": 1.7}, "dipole_e_Å": 0.31}, {"state": "the path's end", "is": "a minimum", "energy_eV": -1.07, "lengths_Å": {"Si53–O85": 1.64, "O88–H86": 0.96, "Ge45–H89": 1.54, "O85–H86": 4.17, "O88–H89": 3.57, "Si53–Ge45": 3.79}, "stiff_vibrations_per_cm": [1644, 2050, 2099, 3644, 3673, 3696, 3794, 3833], "bonded_neighbours_Å": {"Ge45": "H89 1.54, Si37 2.38, Si40 2.43, Ge52 2.43", "Si53": "O85 1.64, O80 1.64, O82 1.64, Ge46 2.40", "O85": "H87 0.97, Si53 1.64", "H86": "O88 0.96", "O88": "H86 0.96, H90 0.97", "H89": "Ge45 1.54"}, "hirshfeld_charges_e": {"Ge45": 0.05, "Si53": 0.42, "O85": -0.28, "H86": 0.15, "O88": -0.28, "H89": -0.07}, "gap_eV": {"r²SCAN+rVV10": 1.75, "HSE06-D3(BJ)": 2.15}, "dipole_e_Å": 0.03}, {"state": "the surface after the step", "is": "a minimum", "lengths_Å": {"Si53–O85": 1.64, "Ge45–H89": 1.54, "Si53–Ge45": 3.82}, "stiff_vibrations_per_cm": [2035, 2092, 3688, 3694, 3801], "bonded_neighbours_Å": {"Ge45": "H89 1.54, Si37 2.38, Si40 2.43, Ge52 2.43", "Si53": "O82 1.63, O85 1.64, O80 1.64, Ge46 2.40", "O85": "H87 0.97, Si53 1.64", "H89": "Ge45 1.54"}, "hirshfeld_charges_e": {"Ge45": 0.05, "Si53": 0.42, "O85": -0.28, "H89": -0.07}, "gap_eV": {"r²SCAN+rVV10": 1.75, "HSE06-D3(BJ)": 2.14}, "band_edges_from_the_vacuum_eV": {"r²SCAN+rVV10": {"highest_filled": -5.16, "lowest_empty": -3.41}, "HSE06-D3(BJ)": {"highest_filled": -5.38, "lowest_empty": -3.24}}, "dipole_e_Å": -0.06}, {"state": "the leaving gas", "is": "a molecule of H₂O", "lengths_Å": {"O88–H86": 0.96}, "stiff_vibrations_per_cm": [1630, 3777, 3880], "bonded_neighbours_Å": {"H86": "O88 0.96", "O88": "H90 0.96, H86 0.96"}, "hirshfeld_charges_e": {"H86": 0.15, "O88": -0.31}, "homo_lumo_gap_eV": {"r²SCAN+rVV10": 7.2, "HSE06-D3(BJ)": 7.95}}]}, "structures": {"about": "Positions in Å of the reacting groups and the atoms that hold them, with the vacuum along +z. The minima and saddles are r²SCAN+rVV10's. The slab is periodic in its plane, so two bonded atoms may be printed a cell apart.", "the path's start": "Si37 8.34 5.57 12.46; Si40 11.10 2.73 12.58; Ge45 9.68 4.17 13.92; Ge46 12.38 6.99 13.90; Ge52 7.76 3.31 15.18; Si53 11.16 5.48 15.26; O80 12.32 4.60 16.05; O82 10.23 6.12 16.47; O85 10.70 2.41 16.86; H86 10.21 2.90 17.55; H87 11.50 2.94 16.74; O88 9.41 4.35 18.57; H89 8.47 4.28 18.72; H90 9.51 4.98 17.84", "saddle 1": "Si37 8.36 5.57 12.48; Si40 11.10 2.75 12.58; Ge45 9.70 4.19 13.97; Ge46 12.33 6.95 13.92; Ge52 7.75 3.29 15.17; Si53 11.20 5.42 15.39; O80 12.52 4.63 16.01; O82 10.44 6.33 16.56; O85 10.44 3.61 17.00; H86 9.78 3.97 17.62; H87 11.29 3.60 17.46; O88 8.65 5.19 18.34; H89 7.73 5.16 18.06; H90 9.08 5.82 17.75", "saddle 2": "Si37 8.33 5.53 12.44; Si40 11.04 2.83 12.61; Ge45 9.84 4.48 14.01; Ge46 12.45 6.95 14.00; Ge52 7.85 3.40 15.04; Si53 12.06 5.75 16.02; O80 13.49 5.88 16.84; O82 10.84 6.25 17.01; O85 11.94 4.05 16.23; H86 11.01 3.76 16.97; H87 12.78 3.59 16.43; O88 10.10 3.76 17.73; H89 9.29 3.43 17.26; H90 10.01 4.74 17.79", "saddle 3": "Si37 8.32 5.53 12.45; Si40 11.04 2.84 12.62; Ge45 9.79 4.44 14.01; Ge46 12.47 6.93 14.01; Ge52 7.83 3.31 15.05; Si53 12.50 5.93 16.16; O80 14.04 5.94 16.70; O82 11.46 6.78 17.18; O85 12.02 4.40 16.57; H86 10.35 4.40 17.25; H87 12.72 3.72 16.56; O88 9.62 5.07 17.14; H89 9.52 5.01 16.10; H90 10.18 5.93 17.26", "the path's end": "Si37 8.25 5.56 12.37; Si40 11.11 2.78 12.57; Ge45 9.58 4.21 13.80; Ge46 12.47 6.94 14.04; Ge52 7.79 3.33 15.19; Si53 12.17 5.74 16.10; O80 13.66 5.76 16.79; O82 11.08 6.49 17.07; O85 11.82 4.14 16.06; H86 8.29 4.73 18.20; H87 12.52 3.58 16.41; O88 8.46 5.47 17.61; H89 10.30 5.33 14.56; H90 9.43 5.57 17.60"}, "notes_on_the_results": {"doubts": ["Si53–Ge45 parted between intermediate 1 and intermediate 2, where no saddle was located, so the saddles given are those of other parts of the step.", "The path's start lies 0.43 eV above the adsorbed complex. No path up to it was converged, so a higher saddle may lie there.", "Intermediate 2 lies 0.42 eV above intermediate 1. No path up to it was converged, so a higher saddle may lie there."]}, "run_times": ["relaxations with the learned potential PET-MAD and D3(BJ), 2 runs (81 to 84 atoms): 58 to 287 s each on 8 vCPUs (AMD EPYC).", "search for the lowest product with the learned potential PET-MAD and D3(BJ), 3 runs (84 to 90 atoms): 286 to 361 s each on 16 vCPUs (AMD EPYC).", "search for the step's paths with the learned potential PET-MAD and D3(BJ) (90 atoms): 10,121 s on 16 vCPUs (AMD EPYC).", "starts for a second search with the learned potential PET-MAD and D3(BJ) (90 atoms): 436 s on 8 vCPUs (AMD EPYC).", "searches for saddles and their ends with a learned potential, and not DFT (90 atoms): 138 s on one shared H100.", "single points on a second search's paths with the learned potential PET-MAD and D3(BJ) (90 atoms): 177 s on 4 vCPUs (AMD EPYC).", "first guesses at the step's saddles with the learned potential PET-MAD and D3(BJ) (87 atoms): 331 s on 16 vCPUs (AMD EPYC).", "relaxations with a learned potential, and not DFT (87 atoms): 47 s on one shared H100.", "checks of the proposed structures with the learned potential PET-MAD and D3(BJ) (87 atoms): 35 s on 8 vCPUs (Intel Xeon).", "search for adsorbed complexes with the learned potential PET-MAD and D3(BJ), 2 runs (90 atoms): 542 to 652 s each on 16 vCPUs (Intel Xeon).", "single points of a molecule or a capped cluster in HSE06-D3(BJ), ωB97M-V, r²SCAN+rVV10, in a triple-zeta basis, in PySCF, 7 runs (22 to 28 atoms): 198 to 762 s each on 16 vCPUs (AMD EPYC, Intel Xeon).", "single points of a molecule or a capped cluster in HSE06-D3(BJ), ωB97M-V, r²SCAN+rVV10, in a triple-zeta basis, in PySCF, 2 runs (3 atoms): 10 to 12 s each on 8 vCPUs (AMD EPYC, Intel Xeon)."]}